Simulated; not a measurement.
{"formula": "CaPt6Ga4", "space_group": "P-6m2", "property": "plasma frequency and Fermi velocity", "method": {"name": "r²SCAN", "program": "The DFT code and BoltzTraP2 26.3.1", "known_error": "In our tests on 28 metals, its plasma frequencies missed the measured ones by 13% in the median and were mostly too high, most of all in the magnets Fe and FeSn, at 1.7 and 2.6 times the measured."}, "notes": ["BoltzTraP2 interpolated the bands from 273 irreducible k-points. The sums over the Fermi surface are at 300 K, without spin–orbit coupling. The plasma frequency is Drude's, unscreened. All electrons are taken to have one mean free path λ, which isn't calculated. Correlations that make electrons heavier are left out."], "structure": {"cell": {"a": 7.31, "c": 3.901}, "sites": [["Ca", "1a", 0, 0, 0], ["Pt", "3j", 0.5329, 0.4671, 0], ["Pt", "3k", 0.1975, 0.8025, 0.5], ["Ga", "1c", "1/3", "2/3", 0], ["Ga", "3k", 0.8033, 0.1967, 0.5]], "relaxed_in": "r²SCAN", "starting_structure": "a calculated one from the Alexandria database"}, "values": {"plasma_frequency_eV": 3.81, "rms_fermi_velocity_1e5_m_per_s": 5.39, "resistivity_times_mean_free_path_1e-16_ohm_m2": 19.8, "lowest_plasma_frequency_eV": 3.14, "highest_plasma_frequency_eV": 4.1, "resistivity_times_mean_free_path_along_best_axis_1e-16_ohm_m2": 17.5, "resistivity_times_mean_free_path_along_worst_axis_1e-16_ohm_m2": 26.5}, "ground_state": {"method": "r²SCAN", "program": "dft", "energy_above_hull_meV_per_atom": 0, "magnetic_order": "none"}, "notes_on_the_results": {"notes": ["The plasma frequency is 4.10 eV in the ab plane and 3.14 along c, with a root mean square of 3.81. On their own k-mesh, these sums have 0.31 states per eV and atom at the Fermi level.", "The resistivity times λ is 17.5 × 10⁻¹⁶ Ω m² in the ab plane and 26.5 along c, with a harmonic mean of 19.8."]}, "run_times": {"this_property": ["r²SCAN single point with band energies (11 atoms, 360 k-points, bands at 56 k-points): 50 s on 4 vCPUs (AMD EPYC).", "r²SCAN single point with band energies, 4 runs (11 atoms, 360 k-points): from 15 s (bands at 108 k-points) to 34 s (bands at 273 k-points) on 16 vCPUs (AMD EPYC), summing to 1.9 min.", "BoltzTraP2, band interpolation and Boltzmann transport, 3 runs (11 atoms, 5 bands): from 5 s (108 irreducible k-points) to 6 s (273 irreducible k-points) on 4 vCPUs (Intel Xeon), summing to 17 s.", "Together these used 35 vCPU-minutes."]}}